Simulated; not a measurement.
{"formula": "VNiPt", "space_group": "Imm2", "property": "optical response and colour of a metal", "method": {"name": "r²SCAN", "program": "dft", "known_error": "In our tests on 21 metals, its reflectance near 633 nm missed the measured one by 4 percentage points in the median, but by 19 to 28 in copper, TiN and AuAl₂, and in an earlier test by 38 in VN."}, "notes": ["The spectrum is that of independent particles, without local fields or spin–orbit coupling. The free electrons' damping isn't calculated, but taken as 0.1 eV. The transitions between bands are smeared by 0.1 eV, and their lifetimes, which would smooth peaks and dips, are left out.", "A reflectance is a flat surface's at normal incidence, and the colour is that of its mirror reflection in daylight. They and ε are means over polarisations. The film is free-standing and has that mean ε, and the sunlight is AM1.5G. The sphere is far smaller than the wavelength, and a value for a range is a mean over photon energy.", "The lowest plasmon is taken as the first energy at which ε₁ rises through zero with an ε₂ under 2, or under 5 if that zero is sharp. The strongest peak of energy loss can lie far higher. Over 8 eV ε₁ often grazes zero, so the plasmon can be many eV wide, and another zero could have counted. Its energy hasn't been tested against measurement."], "values": {"unscreened_plasma_energy_of_free_electrons_eV": 5.02, "least_unscreened_plasma_energy_over_polarisations_eV": 2.93, "polarisation_of_plasmon_and_onset": "along a", "lowest_plasmon_eV": 12.18, "interband_onset_eV": null, "reflectance_percent": {"450 nm": 70, "550 nm": 64, "633 nm": 62, "650 nm": 62}, "permittivity_at_633_nm": {"ε1": 9.0, "ε2": 41}, "interband_ε2": {"0.5 eV": 38, "0.75 eV": 36, "1 eV": 35, "1.25 eV": 34, "1.5 eV": 36, "2 eV": 41, "3 eV": 24, "5 eV": 7.4}, "colour_CIELAB": {"L*": 84, "a*": -1, "b*": -4, "C*": 4}, "sunlight_absorbed_by_an_opaque_piece_percent": 36, "daylight_through_a_10_nm_film_percent": 9, "width_of_hyperbolic_range_eV": 0.0, "absorption_of_a_small_sphere_in_water_um2_per_um3": {"400 to 700 nm": 7.1, "700 to 1350 nm": 3.1}, "mean_interband_ε2_from_800_to_2500_nm": 35}, "structure": {"cell": {"a": 2.667, "b": 3.62, "c": 7.97}, "sites": [["V", "2a", 0, 0, 0], ["Ni", "2a", 0, 0, 0.3439], ["Pt", "2a", 0, 0, 0.6718]], "relaxed_in": "r²SCAN", "starting_structure": "a calculated one from the Open Quantum Materials Database"}, "ground_state": {"method": "r²SCAN", "program": "dft", "energy_above_hull_meV_per_atom": 27, "magnetic_order": "none"}, "notes_on_the_results": {"notes": ["The free electrons' plasma energy is 5.02 eV (6.6 along a, 4.8 along b and 2.9 along c). The plasmon is given for light polarised along a, where the crystal conducts best. That polarisation's ε₁ first rises through zero at 1.31 eV, but with an ε₂ of 27 that is too damped to count as a plasmon. The lowest zero that is sharp, or has little loss, is the plasmon at 12.18 eV.", "Up to 8 eV, the mean ε₂ of the transitions between bands has a local peak of 43 at 2.3 eV. For light polarised along a, the ε₂ of the transitions between bands is already over 1 at 0.3 eV, the lowest energy that is looked at, so no onset is given. A clear window, in which it stays under 1 just above the plasmon, is looked for only where the plasmon lies under 5 eV.", "At 633 nm, depending on the polarisation, it reflects 60% along a, 64% along b and 63% along c, a contrast of 4 points.", "The absorption of a small sphere of it in water has no strong, clear peak between 0.5 and 5 eV, but rises to 72 μm² per μm³ by 5 eV. The sphere's plasmon needs ε₁ near −3.5 and a small ε₂.", "From 0.38 eV to 1.31 eV, ε₁ is negative for one polarisation and positive for another, and that is the widest of several such stretches. But to count as hyperbolic it has to be larger in size than ε₂ in both, and no such range is 0.05 eV wide. Within that stretch it comes nearest at 0.80 eV, where ε is −33 + 44i along a, 9.6 + 46i along b and 23 + 31i along c."]}, "run_times": {"this_property": ["r²SCAN single point with independent-particle optics (3 atoms, 1,536 k-points, 28 empty bands, k·p interpolation between the k-points): 7.8 min on 4 vCPUs (AMD EPYC)."]}}